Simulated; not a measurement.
{"formula": "Ca4PdSn", "space_group": "C2/c", "property": "orbital make-up of the electronic states", "method": {"name": "r²SCAN, with Löwdin's projections of the states", "program": "our DFT code", "known_error": "In our tests on 61 crystals, our DFT code and VASP agreed within 0.05 eV on a centre and 1 point on a share nine times in ten, but another choice of orbitals often changes a share by 10 to 60% of itself, and typically moves a centre by 0.1 eV, or by 0.3 for an early metal's d and 0.7 for a metal's p."}, "notes": ["Our DFT code projects the states on free atoms' orbitals, made orthogonal by Löwdin's method, and our own script averages over energy, so counts and shares are approximate.", "The values leave out spin–orbit coupling."], "caution": "Some of these results are doubtful; see the notes after them.", "structure": {"cell": {"a": 9.366, "b": 14.22, "c": 6.217, "beta": 116.79}, "sites": [["Ca", "8f", 0.1194, 0.1736, 0.077], ["Ca", "8f", 0.2078, 0.4368, 0.3106], ["Pd", "4e", 0, 0.0021, 0.25], ["Sn", "4e", 0, 0.6337, 0.25]], "relaxed_in": "r²SCAN", "starting_structure": "a calculated one from the Alexandria database"}, "values": {"filled_shells": null, "shares_at_the_fermi_level_percent": null}, "ground_state": {"method": "r²SCAN", "program": "our DFT code", "energy_above_hull_meV_per_atom": 78, "magnetic_order": "ferromagnetic", "kind_of_order_is_decided_in_this_method": false}, "notes_on_the_results": {"notes": ["A run for this analysis departs from the ground state's: a moment differs by 0.27 μB. So one of the two isn't converged, or they are in different states. For that reason its figures, which follow, don't count as the crystal's values. Filled states per atom, of the shells that this analysis covers, with their centre, and in brackets their mean energies around the 10% and the 90% mark: Pd 4d, 9.7 electrons at −3.15 eV (−3.57 to −2.45); Sn 5s, 1.8 electrons at −7.21 eV (−7.51 to −4.72); Sn 5p, 4.4 electrons at −1.73 eV (−2.88 to −0.69). Energies are from the Fermi level, and states are counted down to −12 eV, or −17 for Sn 5s and Sn 5p. A shell may have gaps between its marks, and a little weight in a distant band can pull either one far out.", "A run for this analysis departs from the ground state's: a moment differs by 0.27 μB. So one of the two isn't converged, or they are in different states. For that reason its figures, which follow, don't count as the crystal's values. States at the Fermi level, per eV and per atom of each element: Ca 3d 0.401, Pd 4d 0.053, Sn 5s 0.027 and Sn 5p 0.339. So the states there are 52% Ca 3d, 2% Pd 4d, 1% Sn 5s, 11% Sn 5p and 34% in other orbitals. The d shell of Ca is wide enough to take in part of its neighbours' states, so its share can be too high. All the states, of both spins, per eV and atom: 0.511 at the Fermi level. Below it they average 0.519 over 0.3 eV and 0.474 over 1.5 eV, and above it 0.657 and 0.840. Within 1.5 eV of the Fermi level, and averaged over about 0.1 eV, that density is highest (0.99) at the upper end of that range. It is lowest (0.16) at −0.95 eV.", "The remaining notes are on the crystal's structure and ground state.", "The magnetic order is undecided, since a rougher run with opposed spins, which are slight within the atomic spheres, ended near or below parallel spins and wasn't followed up. DFT often gives a metal weak moments that the real one lacks, so this one's may not be real."]}, "run_times": {"this_property": ["Our DFT code, r²SCAN single point with density of states, 4 runs (12 atoms, 972-point k-mesh for the density of states, spin-polarised): from 2.4 min (175 k-points) to 4.6 min (640 k-points) on 16 vCPUs (AMD EPYC), summing to 14 min.", "Of these, the runs added for the analysis of the shells (methods run: r²SCAN) used 1.8 vCPU-hours.", "Of these, the runs added for the analysis of the Fermi level (methods run: r²SCAN) used 1.9 vCPU-hours.", "A calculation may also rest on runs that weren't added for it."]}}